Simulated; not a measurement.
{"material": "amorphous Hf₀.₇Si₀.₃O₁.₄₅N₀.₃₆ on 4H-SiC", "family": "amorphous insulators on GaN and silicon carbide", "design": {"channel": "4H-SiC", "host": "Hf", "guest": "Si", "share": 0.3, "nitrogen": 0.2}, "what": "one periodic stack of amorphous Hf₀.₇Si₀.₃O₁.₄₅N₀.₃₆ and 4H-SiC(0001), with two interfaces", "formula": "Hf26C120H24N16O62Si131", "method": "Quenched from the melt with the learned potential PET-MAD, and partly relaxed in r²SCAN with the channel's inner planes held. The barriers use this stack's line-up, HSE06 edges for the channel, and dielectric-dependent PBE0 edges for the vibrating glass. The channel is two mirrored halves, whose backs are capped with hydrogen and face each other across a gap.", "check_against_measurements": {"summary": "Barriers for holes were compared with 18 photoemission values from three groups, mostly of simple oxides on GaN. A change of insulator within one group's values was 0.63 eV off, against 1.03 eV for predicting no change, but among the metal oxides alone it was hardly better than predicting no change. Barriers for electrons failed the same check (1.6 eV off, no better than no change), and oxynitrides, the interface's own dipole and the other properties are unchecked.", "properties": {"barrier for holes": {"bar": "missed, with an error in a change of 0.63 eV, where 0.5 was allowed and predicting no change gives 1.03", "least_change_taken_as_resolved": "0.65 eV"}}, "failed": {"barrier for electrons": "an error in a change of 1.63 eV, against a bar of 0.50 and 1.60 for predicting no change"}}, "known_limit": "Against 12 measured cases on GaN and SiC, ten of this method's conduction edges were within about 0.8 eV, as often high as low. MgO's was about 3 eV too low, and that of an oxide of Al and Ti 1.5 eV too high. So a change in the barrier for electrons between insulators was no better than predicting none.", "caveats": ["By our own rule, a cell is partly crystallised if its cations' strongest Bragg peak is over half a perfect crystal's. Glassy ones have 0.15 to 0.4 of it, and some lie between.", "The hybrid's gaps of these glasses can miss those of real films by about 2 eV either way. Silica's is 9.9 eV against a measured 8.9 (Afanas'ev and Stesmans, 2000), and MgO's barriers on GaN are 2.3 eV for holes and 0.1 for electrons, against a measured 1.2 and 2.8 (Supardan and colleagues, 2019)."], "against_photoemission": "This very pair wasn't compared. In the check's HfO₂ on 4H-SiC, the insulator's conduction edge over the channel's valence edge is 0.23 eV above one group's measured value, and the barrier for holes is 0.57 eV above one group's measured value. Nitrogen moves the valence edge, and this design may miss by another amount.", "quench_ps": 13.8, "partly_crystallised": false, "strongest_bragg_peak_of_the_cations": 0.253, "barriers_ev": {"electrons": 1.312, "holes": 0.824}, "r2scan_gap_at_one_k_point_ev": 2.847, "largest_force_left_ev_angstrom": 0.054, "structure_from_learned_potential": {"lattice_angstrom": [[9.228, 5.328, 0.0], [-9.228, 5.328, 0.0], [0.0, 0.0, 46.025]], "sites_fractional": [["Si", 0.9976, 0.5047, 0.5959], ["Si", 0.1652, 0.8355, 0.5947], ["Si", 0.9991, 0.0041, 0.5936], ["Si", 0.1657, 0.3442, 0.5961], ["Si", 0.3353, 0.6711, 0.5956], ["Si", 0.3353, 0.1704, 0.5947], ["Si", 0.4996, 0.5043, 0.5961], ["Si", 0.6665, 0.8448, 0.5969], ["Si", 0.4967, 0.0019, 0.5942], ["Si", 0.6656, 0.3364, 0.5955], ["Si", 0.831, 0.6771, 0.5963], ["Si", 0.8368, 0.1738, 0.5945], ["C", 0.1665, 0.6691, 0.5822], ["C", 0.3319, 0.0034, 0.5812], ["C", 0.1677, 0.1731, 0.583], ["C", 0.3341, 0.5039, 0.5818], ["C", 0.4997, 0.838, 0.5817], ["C", 0.5, 0.3373, 0.5818], ["C", 0.664, 0.6733, 0.5826], ["C", 0.8347, 0.0064, 0.581], ["C", 0.6667, 0.1696, 0.582], ["C", 0.8313, 0.5071, 0.5831], ["C", 0.9996, 0.8373, 0.5814], ["C", 0.9998, 0.3396, 0.5812], ["Si", 0.1666, 0.6667, 0.541], ["Si", 0.3331, 0.0005, 0.5403], ["Si", 0.1668, 0.168, 0.541], ["Si", 0.3335, 0.5006, 0.5409], ["Si", 0.5002, 0.8338, 0.5408], ["Si", 0.5001, 0.3342, 0.5407], ["Si", 0.6659, 0.6678, 0.5413], ["Si", 0.8333, 0.0008, 0.5404], ["Si", 0.6668, 0.1671, 0.5407], ["Si", 0.8328, 0.5016, 0.5413], ["Si", 0.9995, 0.8335, 0.5405], ["Si", 0.0002, 0.3344, 0.5405], ["C", 0.1667, 0.5, 0.5272], ["C", 0.3333, 0.8333, 0.5272], ["C", 0.1667, 1.0, 0.5272], ["C", 0.3333, 0.3333, 0.5272], ["C", 0.5, 0.6667, 0.5272], ["C", 0.5, 0.1667, 0.5272], ["C", 0.6667, 0.5, 0.5272], ["C", 0.8333, 0.8333, 0.5272], ["C", 0.6667, 1.0, 0.5272], ["C", 0.8333, 0.3333, 0.5272], ["C", 0.0, 0.6667, 0.5272], ["C", 0.0, 0.1667, 0.5272], ["Si", 0.1667, 0.5, 0.486], ["Si", 0.3333, 0.8333, 0.486], ["Si", 0.1667, 1.0, 0.486], ["Si", 0.3333, 0.3333, 0.486], ["Si", 0.5, 0.6667, 0.486], ["Si", 0.5, 0.1667, 0.486], ["Si", 0.6667, 0.5, 0.486], ["Si", 0.8333, 0.8333, 0.486], ["Si", 0.6667, 1.0, 0.486], ["Si", 0.8333, 0.3333, 0.486], ["Si", 0.0, 0.6667, 0.486], ["Si", 0.0, 0.1667, 0.486], ["C", 0.1667, 0.6667, 0.4723], ["C", 0.3333, 0.0, 0.4723], ["C", 0.1667, 0.1667, 0.4723], ["C", 0.3333, 0.5, 0.4723], ["C", 0.5, 0.8333, 0.4723], ["C", 0.5, 0.3333, 0.4723], ["C", 0.6667, 0.6667, 0.4723], ["C", 0.8333, 0.0, 0.4723], ["C", 0.6667, 0.1667, 0.4723], ["C", 0.8333, 0.5, 0.4723], ["C", 0.0, 0.8333, 0.4723], ["C", 0.0, 0.3333, 0.4723], ["Si", 0.1667, 0.6667, 0.4313], ["Si", 0.3333, 0.0, 0.4313], ["Si", 0.1667, 0.1667, 0.4313], ["Si", 0.3333, 0.5, 0.4313], ["Si", 0.5, 0.8333, 0.4313], ["Si", 0.5, 0.3333, 0.4313], ["Si", 0.6667, 0.6667, 0.4313], ["Si", 0.8333, 0.0, 0.4313], ["Si", 0.6667, 0.1667, 0.4313], ["Si", 0.8333, 0.5, 0.4313], ["Si", 0.0, 0.8333, 0.4313], ["Si", 0.0, 0.3333, 0.4313], ["C", 1.0, 0.5, 0.4177], ["C", 0.1667, 0.8333, 0.4177], ["C", 0.0, 0.0, 0.4177], ["C", 0.1667, 0.3333, 0.4177], ["C", 0.3333, 0.6667, 0.4177], ["C", 0.3333, 0.1667, 0.4177], ["C", 0.5, 0.5, 0.4177], ["C", 0.6667, 0.8333, 0.4177], ["C", 0.5, 1.0, 0.4177], ["C", 0.6667, 0.3333, 0.4177], ["C", 0.8333, 0.6667, 0.4177], ["C", 0.8333, 0.1667, 0.4177], ["Si", 1.0, 0.5, 0.3766], ["Si", 0.1667, 0.8333, 0.3766], ["Si", 0.0, 0.0, 0.3766], ["Si", 0.1667, 0.3333, 0.3766], ["Si", 0.3333, 0.6667, 0.3766], ["Si", 0.3333, 0.1667, 0.3766], ["Si", 0.5, 0.5, 0.3766], ["Si", 0.6667, 0.8333, 0.3766], ["Si", 0.5, 1.0, 0.3766], ["Si", 0.6667, 0.3333, 0.3766], ["Si", 0.8333, 0.6667, 0.3766], ["Si", 0.8333, 0.1667, 0.3766], ["C", 0.1667, 0.6667, 0.3629], ["C", 0.3333, 0.0, 0.3629], ["C", 0.1667, 0.1667, 0.3629], ["C", 0.3333, 0.5, 0.3629], ["C", 0.5, 0.8333, 0.3629], ["C", 0.5, 0.3333, 0.3629], ["C", 0.6667, 0.6667, 0.3629], ["C", 0.8333, 0.0, 0.3629], ["C", 0.6667, 0.1667, 0.3629], ["C", 0.8333, 0.5, 0.3629], ["C", 0.0, 0.8333, 0.3629], ["C", 0.0, 0.3333, 0.3629], ["H", 0.1667, 0.6667, 0.3396], ["H", 0.3333, 0.0, 0.3396], ["H", 0.1667, 0.1667, 0.3396], ["H", 0.3333, 0.5, 0.3396], ["H", 0.5, 0.8333, 0.3396], ["H", 0.5, 0.3333, 0.3396], ["H", 0.6667, 0.6667, 0.3396], ["H", 0.8333, 0.0, 0.3396], ["H", 0.6667, 0.1667, 0.3396], ["H", 0.8333, 0.5, 0.3396], ["H", 0.0, 0.8333, 0.3396], ["H", 0.0, 0.3333, 0.3396], ["Si", 0.997, 0.4979, 0.9992], ["Si", 0.171, 0.8345, 0.9988], ["Si", 0.9997, 0.003, 0.9993], ["Si", 0.1716, 0.3389, 0.9993], ["Si", 0.3371, 0.6661, 0.9988], ["Si", 0.3336, 0.1702, 0.9976], ["Si", 0.507, 0.5058, 0.9994], ["Si", 0.6709, 0.8343, 0.001], ["Si", 0.5074, 0.9967, 0.0027], ["Si", 0.6663, 0.3331, 0.0002], ["Si", 0.8365, 0.6674, 0.0011], ["Si", 0.834, 0.1696, 0.0006], ["C", 0.1674, 0.6661, 0.0121], ["C", 0.3375, 0.0022, 0.0119], ["C", 0.168, 0.1683, 0.0129], ["C", 0.3385, 0.5023, 0.0133], ["C", 0.5017, 0.8294, 0.0147], ["C", 0.4998, 0.3347, 0.0124], ["C", 0.6714, 0.6684, 0.0147], ["C", 0.8353, 0.0034, 0.0139], ["C", 0.6682, 0.1683, 0.0147], ["C", 0.8337, 0.5, 0.0138], ["C", 0.0043, 0.8362, 0.0124], ["C", 0.0022, 0.3355, 0.0131], ["Si", 0.1667, 0.6664, 0.0541], ["Si", 0.3336, 0.0006, 0.0542], ["Si", 0.1671, 0.1672, 0.0542], ["Si", 0.3345, 0.5005, 0.0544], ["Si", 0.5, 0.832, 0.0552], ["Si", 0.4994, 0.3335, 0.0542], ["Si", 0.6672, 0.6667, 0.0552], ["Si", 0.834, 0.0009, 0.0548], ["Si", 0.6671, 0.1671, 0.0553], ["Si", 0.8333, 0.4999, 0.0549], ["Si", 0.001, 0.834, 0.0544], ["Si", 0.0005, 0.3338, 0.0545], ["C", 0.1667, 0.5, 0.0683], ["C", 0.3333, 0.8333, 0.0683], ["C", 0.1667, 1.0, 0.0683], ["C", 0.3333, 0.3333, 0.0683], ["C", 0.5, 0.6667, 0.0683], ["C", 0.5, 0.1667, 0.0683], ["C", 0.6667, 0.5, 0.0683], ["C", 0.8333, 0.8333, 0.0683], ["C", 0.6667, 1.0, 0.0683], ["C", 0.8333, 0.3333, 0.0683], ["C", 0.0, 0.6667, 0.0683], ["C", 0.0, 0.1667, 0.0683], ["Si", 0.1667, 0.5, 0.1094], ["Si", 0.3333, 0.8333, 0.1094], ["Si", 0.1667, 1.0, 0.1094], ["Si", 0.3333, 0.3333, 0.1094], ["Si", 0.5, 0.6667, 0.1094], ["Si", 0.5, 0.1667, 0.1094], ["Si", 0.6667, 0.5, 0.1094], ["Si", 0.8333, 0.8333, 0.1094], ["Si", 0.6667, 1.0, 0.1094], ["Si", 0.8333, 0.3333, 0.1094], ["Si", 0.0, 0.6667, 0.1094], ["Si", 0.0, 0.1667, 0.1094], ["C", 0.1667, 0.6667, 0.1231], ["C", 0.3333, 0.0, 0.1231], ["C", 0.1667, 0.1667, 0.1231], ["C", 0.3333, 0.5, 0.1231], ["C", 0.5, 0.8333, 0.1231], ["C", 0.5, 0.3333, 0.1231], ["C", 0.6667, 0.6667, 0.1231], ["C", 0.8333, 0.0, 0.1231], ["C", 0.6667, 0.1667, 0.1231], ["C", 0.8333, 0.5, 0.1231], ["C", 0.0, 0.8333, 0.1231], ["C", 0.0, 0.3333, 0.1231], ["Si", 0.1667, 0.6667, 0.1641], ["Si", 0.3333, 0.0, 0.1641], ["Si", 0.1667, 0.1667, 0.1641], ["Si", 0.3333, 0.5, 0.1641], ["Si", 0.5, 0.8333, 0.1641], ["Si", 0.5, 0.3333, 0.1641], ["Si", 0.6667, 0.6667, 0.1641], ["Si", 0.8333, 0.0, 0.1641], ["Si", 0.6667, 0.1667, 0.1641], ["Si", 0.8333, 0.5, 0.1641], ["Si", 0.0, 0.8333, 0.1641], ["Si", 0.0, 0.3333, 0.1641], ["C", 1.0, 0.5, 0.1777], ["C", 0.1667, 0.8333, 0.1777], ["C", 0.0, 0.0, 0.1777], ["C", 0.1667, 0.3333, 0.1777], ["C", 0.3333, 0.6667, 0.1777], ["C", 0.3333, 0.1667, 0.1777], ["C", 0.5, 0.5, 0.1777], ["C", 0.6667, 0.8333, 0.1777], ["C", 0.5, 1.0, 0.1777], ["C", 0.6667, 0.3333, 0.1777], ["C", 0.8333, 0.6667, 0.1777], ["C", 0.8333, 0.1667, 0.1777], ["Si", 1.0, 0.5, 0.2188], ["Si", 0.1667, 0.8333, 0.2188], ["Si", 0.0, 0.0, 0.2188], ["Si", 0.1667, 0.3333, 0.2188], ["Si", 0.3333, 0.6667, 0.2188], ["Si", 0.3333, 0.1667, 0.2188], ["Si", 0.5, 0.5, 0.2188], ["Si", 0.6667, 0.8333, 0.2188], ["Si", 0.5, 1.0, 0.2188], ["Si", 0.6667, 0.3333, 0.2188], ["Si", 0.8333, 0.6667, 0.2188], ["Si", 0.8333, 0.1667, 0.2188], ["C", 0.1667, 0.6667, 0.2325], ["C", 0.3333, 0.0, 0.2325], ["C", 0.1667, 0.1667, 0.2325], ["C", 0.3333, 0.5, 0.2325], ["C", 0.5, 0.8333, 0.2325], ["C", 0.5, 0.3333, 0.2325], ["C", 0.6667, 0.6667, 0.2325], ["C", 0.8333, 0.0, 0.2325], ["C", 0.6667, 0.1667, 0.2325], ["C", 0.8333, 0.5, 0.2325], ["C", 0.0, 0.8333, 0.2325], ["C", 0.0, 0.3333, 0.2325], ["H", 0.1667, 0.6667, 0.2558], ["H", 0.3333, 0.0, 0.2558], ["H", 0.1667, 0.1667, 0.2558], ["H", 0.3333, 0.5, 0.2558], ["H", 0.5, 0.8333, 0.2558], ["H", 0.5, 0.3333, 0.2558], ["H", 0.6667, 0.6667, 0.2558], ["H", 0.8333, 0.0, 0.2558], ["H", 0.6667, 0.1667, 0.2558], ["H", 0.8333, 0.5, 0.2558], ["H", 0.0, 0.8333, 0.2558], ["H", 0.0, 0.3333, 0.2558], ["O", 0.0109, 0.7627, 0.9005], ["O", 0.1539, 0.5315, 0.6818], ["O", 0.9524, 0.4991, 0.7864], ["Si", 0.3818, 0.4896, 0.7969], ["Hf", 0.5919, 0.704, 0.8852], ["Si", 0.986, 0.1929, 0.8866], ["O", 0.1358, 0.1176, 0.7447], ["N", 0.3352, 0.8585, 0.7521], ["Hf", 0.1598, 0.6871, 0.7131], ["O", 0.7518, 0.6879, 0.7304], ["N", 0.5525, 0.9681, 0.7974], ["O", 0.5142, 0.0288, 0.8599], ["Hf", 0.0253, 0.0105, 0.7117], ["Hf", 0.9057, 0.9395, 0.8386], ["N", 0.0125, 0.5598, 0.8419], ["O", 0.339, 0.6596, 0.9636], ["O", 0.4874, 0.0005, 0.6303], ["Si", 0.9012, 0.6931, 0.7386], ["O", 0.8408, 0.9832, 0.7329], ["N", 0.3248, 0.1642, 0.9593], ["O", 0.5507, 0.8391, 0.7391], ["O", 0.9736, 0.2706, 0.8571], ["O", 0.4945, 0.4926, 0.6323], ["N", 0.6816, 0.829, 0.964], ["Hf", 0.3454, 0.5402, 0.6618], ["O", 0.2626, 0.6034, 0.7337], ["N", 0.6909, 0.8398, 0.8506], ["Hf", 0.2663, 0.5181, 0.9304], ["Hf", 0.6643, 0.0872, 0.6578], ["Hf", 0.5852, 0.7955, 0.8126], ["O", 0.6525, 0.3256, 0.6309], ["O", 0.9904, 0.9984, 0.6306], ["O", 0.2471, 0.837, 0.8069], ["Si", 0.6872, 0.6817, 0.9516], ["N", 0.1793, 0.3477, 0.9623], ["O", 0.8181, 0.1719, 0.9649], ["Hf", 0.556, 0.1461, 0.8253], ["Hf", 0.1637, 0.1855, 0.6551], ["Hf", 0.9938, 0.3629, 0.6602], ["N", 0.378, 0.3494, 0.7766], ["O", 0.1387, 0.2819, 0.9052], ["O", 0.9975, 0.0126, 0.9636], ["Hf", 0.0374, 0.7102, 0.8091], ["O", 0.8046, 0.2825, 0.6836], ["Hf", 0.9015, 0.6126, 0.8721], ["N", 0.5934, 0.1292, 0.9189], ["O", 0.3405, 0.3452, 0.6754], ["O", 0.75, 0.5347, 0.813], ["O", 0.8293, 0.6692, 0.9645], ["O", 0.7797, 0.9046, 0.7947], ["N", 0.418, 0.1168, 0.7898], ["O", 0.3487, 0.669, 0.6307], ["Si", 0.3822, 0.942, 0.7855], ["O", 0.6902, 0.5681, 0.8659], ["O", 0.8605, 0.1637, 0.911], ["O", 0.947, 0.2133, 0.7826], ["Hf", 0.7193, 0.3439, 0.7194], ["O", 0.8323, 0.7147, 0.6315], ["O", 0.201, 0.4058, 0.8063], ["O", 0.505, 0.6505, 0.688], ["O", 0.5384, 0.3158, 0.838], ["O", 0.8467, 0.8682, 0.6799], ["Si", 0.6072, 0.4892, 0.8355], ["O", 0.4773, 0.2011, 0.7332], ["Hf", 0.7639, 0.0487, 0.7667], ["Si", 0.5017, 0.986, 0.8935], ["Si", 0.4659, 0.2579, 0.7665], ["Hf", 0.7854, 0.3067, 0.9345], ["O", 0.9061, 0.5434, 0.7271], ["O", 0.8429, 0.1881, 0.6308], ["O", 0.4039, 0.5505, 0.8998], ["O", 0.3359, 0.1666, 0.6315], ["Si", 0.8284, 0.8571, 0.6449], ["Si", 0.3883, 0.7249, 0.754], ["O", 0.518, 0.9795, 0.967], ["O", 0.0767, 0.0677, 0.8131], ["O", 0.9571, 0.7849, 0.8403], ["N", 0.6909, 0.8788, 0.6334], ["Hf", 0.4853, 0.9993, 0.7194], ["N", 0.3157, 0.8508, 0.6918], ["N", 0.1583, 0.3532, 0.6335], ["O", 0.9751, 0.0427, 0.8765], ["O", 0.5104, 0.1391, 0.678], ["O", 0.3345, 0.9327, 0.9052], ["O", 0.1808, 0.8358, 0.962], ["O", 0.0372, 0.8126, 0.7185], ["O", 0.6686, 0.3293, 0.9649], ["Hf", 0.6724, 0.7981, 0.7092], ["O", 0.7638, 0.2882, 0.8124], ["O", 0.1793, 0.0326, 0.6801], ["N", 0.4182, 0.652, 0.7829], ["O", 0.5389, 0.5345, 0.9637], ["O", 0.0253, 0.1766, 0.6842], ["Hf", 0.39, 0.0278, 0.9431], ["O", 0.9869, 0.4938, 0.6311], ["Si", 0.7805, 0.4274, 0.793], ["Hf", 0.5228, 0.3449, 0.6605], ["Hf", 0.1417, 0.2062, 0.7826], ["O", 0.7135, 0.7015, 0.9174], ["O", 0.9737, 0.4899, 0.9633], ["Hf", 0.3071, 0.9694, 0.6595], ["O", 0.1536, 0.5983, 0.9145], ["O", 0.9494, 0.7328, 0.7719], ["O", 0.6626, 0.3743, 0.7662], ["O", 0.1705, 0.8413, 0.6299], ["O", 0.6278, 0.966, 0.6912], ["O", 0.6908, 0.1501, 0.7385], ["O", 0.6479, 0.4356, 0.6927], ["Hf", 0.0386, 0.6659, 0.9336], ["Hf", 0.0048, 0.3872, 0.8216], ["N", 0.5038, 0.5579, 0.8248], ["Hf", 0.1521, 0.1755, 0.9418], ["Hf", 0.6868, 0.9866, 0.9363], ["N", 0.5605, 0.8694, 0.903], ["O", 0.8599, 0.4815, 0.9091]]}, "structure_after_r2scan": {"lattice_angstrom": [[9.228, 5.328, 0.0], [-9.228, 5.328, 0.0], [0.0, 0.0, 46.025]], "sites_fractional": [["Si", 0.9962, 0.5015, 0.5957], ["Si", 0.164, 0.8318, 0.5948], ["Si", 0.9974, 0.9997, 0.5937], ["Si", 0.1635, 0.339, 0.5964], ["Si", 0.3339, 0.6672, 0.5958], ["Si", 0.3341, 0.1662, 0.595], ["Si", 0.498, 0.5001, 0.5962], ["Si", 0.6654, 0.8408, 0.597], ["Si", 0.4957, 0.9983, 0.5941], ["Si", 0.6645, 0.3337, 0.5955], ["Si", 0.8298, 0.6728, 0.5959], ["Si", 0.8347, 0.1698, 0.5943], ["C", 0.1655, 0.666, 0.5822], ["C", 0.3309, 0.0001, 0.5812], ["C", 0.1663, 0.169, 0.5832], ["C", 0.3324, 0.5001, 0.582], ["C", 0.4985, 0.8345, 0.5817], ["C", 0.4985, 0.3339, 0.5818], ["C", 0.6626, 0.6694, 0.5826], ["C", 0.8335, 0.0031, 0.581], ["C", 0.6653, 0.1668, 0.5819], ["C", 0.8304, 0.504, 0.5829], ["C", 0.9986, 0.834, 0.5813], ["C", 0.9984, 0.3363, 0.5813], ["Si", 0.1665, 0.6661, 0.541], ["Si", 0.333, 1.0, 0.5404], ["Si", 0.1667, 0.1673, 0.5411], ["Si", 0.3331, 0.4999, 0.541], ["Si", 0.5, 0.8331, 0.5408], ["Si", 0.4997, 0.3335, 0.5408], ["Si", 0.6654, 0.6671, 0.5413], ["Si", 0.8331, 0.0003, 0.5405], ["Si", 0.6665, 0.1666, 0.5407], ["Si", 0.8327, 0.501, 0.5412], ["Si", 0.9995, 0.833, 0.5405], ["Si", 0.0001, 0.334, 0.5406], ["C", 0.1667, 0.5, 0.5272], ["C", 0.3333, 0.8333, 0.5272], ["C", 0.1667, 1.0, 0.5272], ["C", 0.3333, 0.3333, 0.5272], ["C", 0.5, 0.6667, 0.5272], ["C", 0.5, 0.1667, 0.5272], ["C", 0.6667, 0.5, 0.5272], ["C", 0.8333, 0.8333, 0.5272], ["C", 0.6667, 1.0, 0.5272], ["C", 0.8333, 0.3333, 0.5272], ["C", 0.0, 0.6667, 0.5272], ["C", 0.0, 0.1667, 0.5272], ["Si", 0.1667, 0.5, 0.486], ["Si", 0.3333, 0.8333, 0.486], ["Si", 0.1667, 1.0, 0.486], ["Si", 0.3333, 0.3333, 0.486], ["Si", 0.5, 0.6667, 0.486], ["Si", 0.5, 0.1667, 0.486], ["Si", 0.6667, 0.5, 0.486], ["Si", 0.8333, 0.8333, 0.486], ["Si", 0.6667, 1.0, 0.486], ["Si", 0.8333, 0.3333, 0.486], ["Si", 0.0, 0.6667, 0.486], ["Si", 0.0, 0.1667, 0.486], ["C", 0.1667, 0.6667, 0.4723], ["C", 0.3333, 0.0, 0.4723], ["C", 0.1667, 0.1667, 0.4723], ["C", 0.3333, 0.5, 0.4723], ["C", 0.5, 0.8333, 0.4723], ["C", 0.5, 0.3333, 0.4723], ["C", 0.6667, 0.6667, 0.4723], ["C", 0.8333, 0.0, 0.4723], ["C", 0.6667, 0.1667, 0.4723], ["C", 0.8333, 0.5, 0.4723], ["C", 0.0, 0.8333, 0.4723], ["C", 0.0, 0.3333, 0.4723], ["Si", 0.1667, 0.6667, 0.4313], ["Si", 0.3333, 0.0, 0.4313], ["Si", 0.1667, 0.1667, 0.4313], ["Si", 0.3333, 0.5, 0.4313], ["Si", 0.5, 0.8333, 0.4313], ["Si", 0.5, 0.3333, 0.4313], ["Si", 0.6667, 0.6667, 0.4313], ["Si", 0.8333, 0.0, 0.4313], ["Si", 0.6667, 0.1667, 0.4313], ["Si", 0.8333, 0.5, 0.4313], ["Si", 0.0, 0.8333, 0.4313], ["Si", 0.0, 0.3333, 0.4313], ["C", 1.0, 0.5, 0.4177], ["C", 0.1667, 0.8333, 0.4177], ["C", 0.0, 0.0, 0.4177], ["C", 0.1667, 0.3333, 0.4177], ["C", 0.3333, 0.6667, 0.4177], ["C", 0.3333, 0.1667, 0.4177], ["C", 0.5, 0.5, 0.4177], ["C", 0.6667, 0.8333, 0.4177], ["C", 0.5, 1.0, 0.4177], ["C", 0.6667, 0.3333, 0.4177], ["C", 0.8333, 0.6667, 0.4177], ["C", 0.8333, 0.1667, 0.4177], ["Si", 1.0, 0.5, 0.3766], ["Si", 0.1667, 0.8333, 0.3766], ["Si", 0.0, 0.0, 0.3766], ["Si", 0.1667, 0.3333, 0.3766], ["Si", 0.3333, 0.6667, 0.3766], ["Si", 0.3333, 0.1667, 0.3766], ["Si", 0.5, 0.5, 0.3766], ["Si", 0.6667, 0.8333, 0.3766], ["Si", 0.5, 1.0, 0.3766], ["Si", 0.6667, 0.3333, 0.3766], ["Si", 0.8333, 0.6667, 0.3766], ["Si", 0.8333, 0.1667, 0.3766], ["C", 0.1667, 0.6667, 0.3629], ["C", 0.3333, 0.0, 0.3629], ["C", 0.1667, 0.1667, 0.3629], ["C", 0.3333, 0.5, 0.3629], ["C", 0.5, 0.8333, 0.3629], ["C", 0.5, 0.3333, 0.3629], ["C", 0.6667, 0.6667, 0.3629], ["C", 0.8333, 0.0, 0.3629], ["C", 0.6667, 0.1667, 0.3629], ["C", 0.8333, 0.5, 0.3629], ["C", 0.0, 0.8333, 0.3629], ["C", 0.0, 0.3333, 0.3629], ["H", 0.1667, 0.6667, 0.3396], ["H", 0.3333, 0.0, 0.3396], ["H", 0.1667, 0.1667, 0.3396], ["H", 0.3333, 0.5, 0.3396], ["H", 0.5, 0.8333, 0.3396], ["H", 0.5, 0.3333, 0.3396], ["H", 0.6667, 0.6667, 0.3396], ["H", 0.8333, 0.0, 0.3396], ["H", 0.6667, 0.1667, 0.3396], ["H", 0.8333, 0.5, 0.3396], ["H", 0.0, 0.8333, 0.3396], ["H", 0.0, 0.3333, 0.3396], ["Si", 0.9958, 0.4952, 0.9993], ["Si", 0.1688, 0.8302, 0.9988], ["Si", 0.9985, 0.0002, 0.9996], ["Si", 0.1702, 0.3357, 0.9992], ["Si", 0.3362, 0.6641, 0.9995], ["Si", 0.3327, 0.1664, 0.9975], ["Si", 0.5056, 0.5026, 0.9998], ["Si", 0.6696, 0.8308, 0.0014], ["Si", 0.5062, 0.9936, 0.0028], ["Si", 0.6652, 0.3301, 0.0002], ["Si", 0.8351, 0.6643, 0.0014], ["Si", 0.8319, 0.1656, 0.0005], ["C", 0.1663, 0.6633, 0.0125], ["C", 0.3361, 0.9987, 0.012], ["C", 0.1674, 0.166, 0.013], ["C", 0.3371, 0.4995, 0.0134], ["C", 0.5011, 0.8273, 0.015], ["C", 0.499, 0.3321, 0.0124], ["C", 0.6701, 0.6652, 0.015], ["C", 0.8341, 0.0006, 0.014], ["C", 0.6671, 0.1656, 0.0147], ["C", 0.8324, 0.4972, 0.0139], ["C", 0.0031, 0.8335, 0.0125], ["C", 0.0007, 0.3322, 0.0129], ["Si", 0.1664, 0.6658, 0.0541], ["Si", 0.3334, 1.0, 0.0542], ["Si", 0.167, 0.1669, 0.0542], ["Si", 0.3342, 0.4998, 0.0544], ["Si", 0.5, 0.8316, 0.0553], ["Si", 0.4992, 0.333, 0.0541], ["Si", 0.6669, 0.6661, 0.0553], ["Si", 0.8337, 0.0005, 0.0548], ["Si", 0.667, 0.1668, 0.0552], ["Si", 0.8329, 0.4993, 0.0548], ["Si", 0.0008, 0.8335, 0.0543], ["Si", 0.0002, 0.3331, 0.0543], ["C", 0.1667, 0.5, 0.0683], ["C", 0.3333, 0.8333, 0.0683], ["C", 0.1667, 1.0, 0.0683], ["C", 0.3333, 0.3333, 0.0683], ["C", 0.5, 0.6667, 0.0683], ["C", 0.5, 0.1667, 0.0683], ["C", 0.6667, 0.5, 0.0683], ["C", 0.8333, 0.8333, 0.0683], ["C", 0.6667, 1.0, 0.0683], ["C", 0.8333, 0.3333, 0.0683], ["C", 0.0, 0.6667, 0.0683], ["C", 0.0, 0.1667, 0.0683], ["Si", 0.1667, 0.5, 0.1094], ["Si", 0.3333, 0.8333, 0.1094], ["Si", 0.1667, 1.0, 0.1094], ["Si", 0.3333, 0.3333, 0.1094], ["Si", 0.5, 0.6667, 0.1094], ["Si", 0.5, 0.1667, 0.1094], ["Si", 0.6667, 0.5, 0.1094], ["Si", 0.8333, 0.8333, 0.1094], ["Si", 0.6667, 1.0, 0.1094], ["Si", 0.8333, 0.3333, 0.1094], ["Si", 0.0, 0.6667, 0.1094], ["Si", 0.0, 0.1667, 0.1094], ["C", 0.1667, 0.6667, 0.1231], ["C", 0.3333, 0.0, 0.1231], ["C", 0.1667, 0.1667, 0.1231], ["C", 0.3333, 0.5, 0.1231], ["C", 0.5, 0.8333, 0.1231], ["C", 0.5, 0.3333, 0.1231], ["C", 0.6667, 0.6667, 0.1231], ["C", 0.8333, 0.0, 0.1231], ["C", 0.6667, 0.1667, 0.1231], ["C", 0.8333, 0.5, 0.1231], ["C", 0.0, 0.8333, 0.1231], ["C", 0.0, 0.3333, 0.1231], ["Si", 0.1667, 0.6667, 0.1641], ["Si", 0.3333, 0.0, 0.1641], ["Si", 0.1667, 0.1667, 0.1641], ["Si", 0.3333, 0.5, 0.1641], ["Si", 0.5, 0.8333, 0.1641], ["Si", 0.5, 0.3333, 0.1641], ["Si", 0.6667, 0.6667, 0.1641], ["Si", 0.8333, 0.0, 0.1641], ["Si", 0.6667, 0.1667, 0.1641], ["Si", 0.8333, 0.5, 0.1641], ["Si", 0.0, 0.8333, 0.1641], ["Si", 0.0, 0.3333, 0.1641], ["C", 1.0, 0.5, 0.1777], ["C", 0.1667, 0.8333, 0.1777], ["C", 0.0, 0.0, 0.1777], ["C", 0.1667, 0.3333, 0.1777], ["C", 0.3333, 0.6667, 0.1777], ["C", 0.3333, 0.1667, 0.1777], ["C", 0.5, 0.5, 0.1777], ["C", 0.6667, 0.8333, 0.1777], ["C", 0.5, 1.0, 0.1777], ["C", 0.6667, 0.3333, 0.1777], ["C", 0.8333, 0.6667, 0.1777], ["C", 0.8333, 0.1667, 0.1777], ["Si", 1.0, 0.5, 0.2188], ["Si", 0.1667, 0.8333, 0.2188], ["Si", 0.0, 0.0, 0.2188], ["Si", 0.1667, 0.3333, 0.2188], ["Si", 0.3333, 0.6667, 0.2188], ["Si", 0.3333, 0.1667, 0.2188], ["Si", 0.5, 0.5, 0.2188], ["Si", 0.6667, 0.8333, 0.2188], ["Si", 0.5, 1.0, 0.2188], ["Si", 0.6667, 0.3333, 0.2188], ["Si", 0.8333, 0.6667, 0.2188], ["Si", 0.8333, 0.1667, 0.2188], ["C", 0.1667, 0.6667, 0.2325], ["C", 0.3333, 0.0, 0.2325], ["C", 0.1667, 0.1667, 0.2325], ["C", 0.3333, 0.5, 0.2325], ["C", 0.5, 0.8333, 0.2325], ["C", 0.5, 0.3333, 0.2325], ["C", 0.6667, 0.6667, 0.2325], ["C", 0.8333, 0.0, 0.2325], ["C", 0.6667, 0.1667, 0.2325], ["C", 0.8333, 0.5, 0.2325], ["C", 0.0, 0.8333, 0.2325], ["C", 0.0, 0.3333, 0.2325], ["H", 0.1667, 0.6667, 0.2558], ["H", 0.3333, 0.0, 0.2558], ["H", 0.1667, 0.1667, 0.2558], ["H", 0.3333, 0.5, 0.2558], ["H", 0.5, 0.8333, 0.2558], ["H", 0.5, 0.3333, 0.2558], ["H", 0.6667, 0.6667, 0.2558], ["H", 0.8333, 0.0, 0.2558], ["H", 0.6667, 0.1667, 0.2558], ["H", 0.8333, 0.5, 0.2558], ["H", 0.0, 0.8333, 0.2558], ["H", 0.0, 0.3333, 0.2558], ["O", 0.0062, 0.7441, 0.8992], ["O", 0.149, 0.5178, 0.6814], ["O", 0.9403, 0.4698, 0.7865], ["Si", 0.3738, 0.4628, 0.797], ["Hf", 0.5856, 0.6835, 0.8854], ["Si", 0.9781, 0.1651, 0.8859], ["O", 0.1326, 0.0923, 0.7452], ["N", 0.3272, 0.8301, 0.7515], ["Hf", 0.1595, 0.6712, 0.7133], ["O", 0.7456, 0.6659, 0.7298], ["N", 0.5413, 0.9396, 0.7972], ["O", 0.502, 0.0048, 0.8602], ["Hf", 0.0228, 0.9921, 0.7117], ["Hf", 0.8969, 0.913, 0.8377], ["N", 0.0025, 0.5317, 0.8417], ["O", 0.3405, 0.6595, 0.9642], ["O", 0.4873, 0.9938, 0.6302], ["Si", 0.8934, 0.6684, 0.7379], ["O", 0.8374, 0.9611, 0.7333], ["N", 0.3214, 0.1548, 0.9596], ["O", 0.5476, 0.8155, 0.7395], ["O", 0.9622, 0.2422, 0.8566], ["O", 0.4903, 0.4853, 0.6322], ["N", 0.6816, 0.8228, 0.9646], ["Hf", 0.3409, 0.5295, 0.6614], ["O", 0.2625, 0.5809, 0.732], ["N", 0.6824, 0.8147, 0.8504], ["Hf", 0.2728, 0.5166, 0.9319], ["Hf", 0.6622, 0.0662, 0.6578], ["Hf", 0.5762, 0.7693, 0.8126], ["O", 0.6521, 0.3248, 0.6308], ["O", 0.987, 0.99, 0.6307], ["O", 0.2363, 0.8069, 0.8064], ["Si", 0.6862, 0.6759, 0.9519], ["N", 0.1796, 0.3423, 0.9619], ["O", 0.8139, 0.1631, 0.9647], ["Hf", 0.5427, 0.1183, 0.8251], ["Hf", 0.1602, 0.1742, 0.6559], ["Hf", 0.9882, 0.3556, 0.6591], ["N", 0.3701, 0.3225, 0.7771], ["O", 0.1327, 0.2539, 0.9036], ["O", 0.9967, 0.0101, 0.9639], ["Hf", 0.0264, 0.6814, 0.8086], ["O", 0.8014, 0.2627, 0.6836], ["Hf", 0.8945, 0.5899, 0.8717], ["N", 0.5892, 0.113, 0.9185], ["O", 0.3364, 0.3347, 0.6755], ["O", 0.74, 0.5059, 0.8136], ["O", 0.8264, 0.6634, 0.9649], ["O", 0.7706, 0.8798, 0.7951], ["N", 0.4065, 0.0875, 0.7893], ["O", 0.3458, 0.6624, 0.6309], ["Si", 0.3715, 0.9128, 0.785], ["O", 0.6797, 0.5405, 0.8667], ["O", 0.8563, 0.1401, 0.911], ["O", 0.9384, 0.1855, 0.7831], ["Hf", 0.713, 0.3201, 0.7186], ["O", 0.8289, 0.706, 0.6312], ["O", 0.1932, 0.3792, 0.8066], ["O", 0.5038, 0.6346, 0.6871], ["O", 0.528, 0.2882, 0.8382], ["O", 0.8439, 0.8526, 0.6797], ["Si", 0.5972, 0.4622, 0.8361], ["O", 0.4686, 0.1741, 0.7331], ["Hf", 0.7559, 0.0232, 0.7664], ["Si", 0.4927, 0.9665, 0.8939], ["Si", 0.4557, 0.2299, 0.7663], ["Hf", 0.777, 0.2914, 0.9346], ["O", 0.8974, 0.5189, 0.7268], ["O", 0.839, 0.1799, 0.6306], ["O", 0.4009, 0.5288, 0.901], ["O", 0.335, 0.1592, 0.6318], ["Si", 0.8266, 0.848, 0.6447], ["Si", 0.3836, 0.6985, 0.7535], ["O", 0.5158, 0.9741, 0.9674], ["O", 0.0704, 0.0398, 0.8127], ["O", 0.9453, 0.756, 0.8397], ["N", 0.6895, 0.8724, 0.6338], ["Hf", 0.4802, 0.9779, 0.7194], ["N", 0.3118, 0.8342, 0.6914], ["N", 0.1535, 0.3423, 0.6339], ["O", 0.9629, 0.0135, 0.8756], ["O", 0.5097, 0.122, 0.6784], ["O", 0.3274, 0.9175, 0.9063], ["O", 0.1773, 0.8271, 0.9622], ["O", 0.0312, 0.7906, 0.7186], ["O", 0.6652, 0.3212, 0.9648], ["Hf", 0.669, 0.7792, 0.7088], ["O", 0.7508, 0.2584, 0.8127], ["O", 0.1781, 0.0196, 0.6802], ["N", 0.4098, 0.624, 0.7825], ["O", 0.5364, 0.53, 0.9639], ["O", 0.0231, 0.1584, 0.6853], ["Hf", 0.3854, 0.0173, 0.9436], ["O", 0.9832, 0.4889, 0.6309], ["Si", 0.7685, 0.3979, 0.7934], ["Hf", 0.5186, 0.335, 0.6602], ["Hf", 0.134, 0.18, 0.7827], ["O", 0.7119, 0.6946, 0.9176], ["O", 0.9736, 0.4865, 0.9638], ["Hf", 0.3063, 0.9579, 0.6596], ["O", 0.1547, 0.5863, 0.9147], ["O", 0.9389, 0.7039, 0.7715], ["O", 0.6519, 0.3469, 0.7665], ["O", 0.1679, 0.8352, 0.6299], ["O", 0.6242, 0.9465, 0.6916], ["O", 0.6848, 0.127, 0.7387], ["O", 0.6407, 0.4152, 0.6933], ["Hf", 0.039, 0.6551, 0.9328], ["Hf", 0.9957, 0.359, 0.8213], ["N", 0.4936, 0.5302, 0.8252], ["Hf", 0.1507, 0.1685, 0.9416], ["Hf", 0.6841, 0.9726, 0.9358], ["N", 0.5514, 0.8494, 0.9037], ["O", 0.8588, 0.4669, 0.9095]]}, "definitions": "The barrier for holes is the channel's valence edge less the insulator's, and that for electrons is the insulator's conduction edge less the channel's. By our own rule, the glass's valence edge passes over one filled level for every 20 anions, which in oxides usually puts it 0.2 to 0.7 eV under the highest, and with nitrogen can put it further. Its conduction edge passes over up to as many empty levels that are spread over fewer than ten atoms.", "run_times": ["r²SCAN and HSE06 on the channel's crystal (8 atoms): 8 s on 16 vCPUs (Intel Xeon).", "melt, quench and vibrations of the glass with PET-MAD, 6 runs (104 atoms): 2,120 to 2,513 s each on 4 vCPUs (AMD EPYC).", "r²SCAN relaxation of the glass in the DFT code, 6 runs (104 atoms): 270 to 1,382 s each on 16 vCPUs (Intel Xeon).", "levels of the glass in the DFT code, once with HSE06 and twice with dielectric-dependent PBE0, 6 runs (104 atoms): 652 to 1,276 s each on 16 vCPUs (Intel Xeon).", "melt and quench of the insulator on the channel with PET-MAD, 10 runs (283 atoms): 1,268 to 1,896 s each on 16 vCPUs (AMD EPYC).", "r²SCAN relaxation of the stack in the DFT code, 10 runs (379 atoms): 259 to 612 s each on 16 vCPUs (Intel Xeon)."]}